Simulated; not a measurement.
{"formula": "CdSiAs0.5P1.5", "space_group": "I-42d", "property": "random alloy", "of": {"alloy": "CdSi(As1-xPx)2", "x": 0.75}, "method": {"name": "r²SCAN on a special quasirandom cell of 112 atoms, at 0 K and without the entropy of mixing; the gap is HSE06's without spin–orbit coupling, self-consistent on one k-point, plus what a dense mesh adds in the end members, and with degenerate band edges averaged", "program": "The DFT code, and icet 4.0 for the arrangement", "known_error": "In our tests on 14 alloys of tetrahedral semiconductors, the gap (with spin–orbit coupling, where that was calculated) was on average 0.2 eV narrower than the measured one (mostly at low temperature); outside the nitrides the bowing was on average 0.1 eV off, and usually too small; and six alloys' interaction parameters lay on average 0.03 eV from those fitted to phase diagrams, usually above."}, "notes": ["The distances are means over each shared site's 4 nearest atoms."], "structure": {"cell": {"a": 5.749, "c": 10.591}, "sites": [["Cd", "4a", 0, 0, 0], ["Si", "4b", 0, 0, 0.5], [{"As": 0.25, "P": 0.75}, "8d", 0.2947, 0.25, 0.125]], "relaxed_in": "r²SCAN", "starting_structure": "one between the relaxed CdSiAs2 and CdSiP2, both begun in the structure of CdSiAs2, which is a calculated one from the Materials Project"}, "values": {"band_gap_eV": 1.89, "band_gap_with_spin_orbit_eV": 1.88, "gap_type": "direct", "valence_top_at": "Γ", "conduction_bottom_at": "Γ", "bowing_at_this_x_eV": 0.32, "end_members_gaps_in_this_structure_eV": {"CdSiAs2": 1.43, "CdSiP2": 2.01}, "mixing_energy_meV_per_atom": 4.0, "interaction_parameter_eV_per_shared_site": 0.043, "formation_energy_eV_per_atom": -0.265, "density_g_per_cm3": 4.26, "volume_Å3_per_atom": 21.88, "volume_above_vegards_law_percent": -0.1, "mean_nearest_neighbour_distances_Å": {"Cd–As": 2.63, "Cd–P": 2.57, "Si–As": 2.35, "Si–P": 2.26}}, "ground_state": {"method": "r²SCAN", "program": "dft", "energy_above_hull_meV_per_atom": 4}, "notes_on_the_results": {"notes": ["Two conduction states at Γ cross in this series. One is zinc blende's s-like state, which is the lower of the two in CdSiAs2. The cations' order folds the other to Γ from zinc blende's zone boundary, and it's the lower in CdSiP2, whose least gap needn't be at Γ. This cell's edge is the folded one, by an unfolding of its semilocal levels onto zinc blende, with the shift that HSE06 gives them in the end members. So its gap at Γ is direct only by folding, and probably absorbs light weakly. The bowing is taken between the end members' HSE06 gaps to that same state, which are 1.77 eV in CdSiAs2 and 2.01 in CdSiP2.", "The structure is the supercell's average, in CdSiAs2's symmetry, and the atoms lie up to 0.13 Å from its sites. A learned potential took the relaxation's first steps, and DFT finished it.", "The formation energy is relative to hcp Cd, diamond Si, black P (measured enthalpies usually start from red P or else from white P, which lies higher) and black As (not its usual form)."]}, "run_times": {"this_property": ["r²SCAN single point, 2 runs (8 atoms): 17 s (200 k-points) and 18 s (75 k-points, spin-polarised) on 4 vCPUs (Intel Xeon).", "r²SCAN relaxation (8 atoms, 75 k-points, 5 steps): 21 s on 4 vCPUs (Intel Xeon).", "r²SCAN single point with band energies, 2 runs (8 atoms, 75 k-points): 10 s (bands at 14 k-points) and 20 s (bands at 49 k-points) on 4 vCPUs (Intel Xeon).", "The learned potential PET-MAD, first guess at the structure, which DFT may not use (8 atoms): 14 s on 4 vCPUs (Intel Xeon).", "r²SCAN single point, 4 runs (8 atoms): from 8 s (245 k-points) to 20 s (112 k-points) on 4 vCPUs (AMD EPYC), summing to 53 s.", "r²SCAN relaxation (8 atoms, 75 k-points, 4 steps): 9 s on 4 vCPUs (AMD EPYC).", "r²SCAN relaxation (112 atoms, 2×2×2 k-mesh, 5 steps): 2.4 min on 16 vCPUs (AMD EPYC).", "r²SCAN single point with band energies, 4 runs (8 atoms): from 7 s (14 k-points, bands at 4 k-points) to 11 s (75 k-points, bands at 11 k-points) on 4 vCPUs (AMD EPYC), summing to 36 s.", "r²SCAN single point with band energies (112 atoms, 1 k-point, bands at 5 k-points): 67 s on 16 vCPUs (AMD EPYC).", "The learned potential PET-MAD, relaxations of the shaken end members, with the choice of their supercell (112 atoms): 50 s on 4 vCPUs (AMD EPYC).", "HSE06 single point with band energies, 4 runs (8 atoms, bands at 4 k-points): from 15 s to 30 s (both of those: 75 k-points) on 16 vCPUs (AMD EPYC), summing to 81 s.", "icet and the learned potential PET-MAD, search for a special quasirandom structure, and its relaxation to start DFT from (112 atoms): 50 s on 4 vCPUs (AMD EPYC).", "r²SCAN+SOC single point with band energies, 2 runs (8 atoms, 14 k-points, bands at 4 k-points): 16 to 22 s each on 4 vCPUs (AMD EPYC).", "r²SCAN+SOC single point with band energies (112 atoms, 1 k-point, bands at 1 k-point): 1.7 min on 16 vCPUs (AMD EPYC).", "HSE06 single point with unfolded bands (112 atoms, 1 k-point, bands at 2 k-points): 20 min on 32 vCPUs (AMD EPYC).", "HSE06 single point with unfolded bands, 2 runs (8 atoms, 14 k-points, bands at 2 k-points): 67 s to 1.9 min each on 16 vCPUs (Intel Xeon).", "r²SCAN single point with unfolded bands, 3 runs (bands at 2 k-points): from 3 s (8 atoms, 14 k-points) to 3.9 min (112 atoms, 1 k-point) on 16 vCPUs (Intel Xeon), summing to 4.1 min.", "Together these used 15 vCPU-hours.", "Its runs, timed or not, include those on its pure end members."]}}